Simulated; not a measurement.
{"formula": "Tl2Cd2TeO6", "space_group": "C2/m", "property": "orbital make-up of the electronic states", "method": {"name": "r²SCAN, with Löwdin's projections of the states", "program": "our DFT code", "known_error": "In our tests on 61 crystals, our DFT code and VASP agreed within 0.05 eV on a centre and 1 point on a share nine times in ten, but another choice of orbitals often changes a share by 10 to 60% of itself, and typically moves a centre by 0.1 eV, or by 0.3 for an early metal's d and 0.7 for a metal's p."}, "notes": ["Our DFT code projects the states on free atoms' orbitals, made orthogonal by Löwdin's method, and our own script averages over energy, so counts and shares are approximate.", "A shell's centre is the mean energy of the middle 80% of its filled states, over all its element's atoms, and its marks are the means around their 10% and 90% points. Its count includes its share of the bonds, so a formally empty shell has one too.", "What a shell has below the lowest energy that is counted, as in the 2s bands of N, O and F, is left out, so its count can be short.", "In our tests against measurement (in arXiv:1505.05245 and arXiv:2007.11150), r²SCAN put the d states of Zn and Cd 1.6 to 3.2 eV too high.", "Energies are from the valence-band top, and states are counted down to −12 eV, or −17 for Tl 6s, Cd 4d and Te 5s. A shell may have gaps between its marks, so its centre is a mean and needn't be a level. Weight in a distant band can pull a mark far out, and the centre too.", "The shares of the highest filled and the lowest empty state are means over any states that are degenerate with them. Those within 0.3 eV can differ, since a flatter band nearby can outweigh that state.", "These states are calculated without spin–orbit coupling, which would split Te 5p and Tl 6p.", "The remaining notes are on the crystal's structure and ground state.", "The gap of an oxide of Zn, Cd, In or tetravalent Sn in r²SCAN is often half the real one."], "caution": "Some of these results are doubtful; see the notes after them.", "values": {"filled_shells": {"Tl 6s": {"electrons_per_atom": 1.7, "centre_eV": -3.66, "lower_mark_eV": -6.0, "upper_mark_eV": -0.5}, "Tl 6p": {"electrons_per_atom": 0.7, "centre_eV": -3.42, "lower_mark_eV": -6.4, "upper_mark_eV": -1.1}, "Cd 4d": {"electrons_per_atom": 9.9, "centre_eV": -6.9, "lower_mark_eV": -7.3, "upper_mark_eV": -5.4}, "Te 5s": {"electrons_per_atom": 0.7, "centre_eV": -9.55, "lower_mark_eV": -9.9, "upper_mark_eV": -8.8}, "Te 5p": {"electrons_per_atom": 1.3, "centre_eV": -5.19, "lower_mark_eV": -7.2, "upper_mark_eV": -4.1}, "O 2p": {"electrons_per_atom": 5.1, "centre_eV": -2.62, "lower_mark_eV": -6.0, "upper_mark_eV": -0.7}}, "shares_within_0.3_eV_of_the_valence_band_top_percent": {"O 2p": 61, "Tl 6s": 32, "Cd 4d": 3, "Tl 6p": 2, "the rest": 2}, "shares_within_0.3_eV_of_the_conduction_band_bottom_percent": {"Tl 6p": 35, "O 2p": 18, "Te 5s": 6, "the rest": 40}, "shares_of_the_highest_filled_state_percent": {"O 2p": 56, "Tl 6s": 39, "Cd 4d": 3, "Tl 6p": 1, "the rest": 1}, "shares_of_the_lowest_empty_state_percent": {"Tl 6p": 37, "O 2p": 15, "Te 5s": 6, "the rest": 42}}, "structure": {"cell": {"a": 5.765, "b": 9.859, "c": 6.69, "beta": 106.25}, "sites": [["Tl", "4g", 0, 0.173, 0], ["Cd", "4h", 0, 0.336, 0.5], ["Te", "2c", 0, 0, 0.5], ["O", "4i", 0.2181, 0, 0.3207], ["O", "8j", 0.1994, 0.1422, 0.6652]], "relaxed_in": "r²SCAN", "starting_structure": "a calculated one, made by putting other elements into a structure from the Materials Project or the Crystallography Open Database and relaxing it with the learned potential PET-OMat"}, "ground_state": {"method": "r²SCAN", "program": "our DFT code", "energy_above_hull_meV_per_atom": 38, "magnetic_order": "none"}, "notes_on_the_results": {"notes": ["The rest of the states lies in shells that aren't named, such as most elements' outer s, or in no orbital, as between the atoms. At the conduction-band bottom it is so large that the named shells are a poor description. Most metals' empty p shells aren't projected on, so their neighbours' counts and shares take in part of that weight."]}, "run_times": {"this_property": ["Our DFT code, r²SCAN single point with density of states (11 atoms, 100 k-points, 1,296-point k-mesh for the density of states): 68 s on 16 vCPUs (Intel Xeon)."]}}